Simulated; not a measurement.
{"formula": "BaPt2SnSb", "space_group": "P4/nmm", "property": "relaxed structure and formation energy", "method": {"name": "r²SCAN", "program": "our DFT code", "known_error": "On compounds other than oxides and halides in our tests, it missed measured formation enthalpies by 0.06 eV per atom and volumes by 1.6% on average. Its competing phases and elements may have used any of our builds. Put on one zero, their energies agreed within 0.13 meV per atom in nine of ten, but about one magnetic run in fifty ended in another state."}, "notes": ["A learned potential took the relaxation's first steps, and DFT finished it. No distortion of lower symmetry was looked for, except any that an order of spins or orbitals brings, so the crystal may be unstable against one.", "The values with spin–orbit coupling rest on a further run, with no atom moved. All the others leave it out. In our tests on six compounds, our DFT code and VASP differed by 0.01 eV per atom on average in the coupling's effect on the formation energy.", "The hull is built from a list of measured and predicted phases of these elements, in the same method. Most of those were relaxed by a learned potential and then loosely by DFT, which in a few left the potential's cell as it was.", "In our tests the cohesive energies of 22 transition metals missed by 0.4 eV per atom on average, and a compound carries its elements' errors in proportion.", "The states at the Fermi level are averaged over about 0.1 eV.", "A label such as Pt1 counts that element's sites, in the structure's order.", "The formation energy is relative to bcc Ba, fcc Pt, grey Sn and rhombohedral Sb.", "r²SCAN puts grey tin, the reference for Sn, about 0.1 eV per atom too far below white tin, the metal (against the real difference in Mehl et al., arXiv:2010.07168). So a metal's formation energy can be about 0.1 eV too high for each Sn atom, as our fit to measured intermetallics also finds, with a wide scatter. That changes its energy above the hull only where elemental Sn is a competing phase."], "values": {"formation_energy_eV_per_atom": -0.886, "energy_above_hull_meV_per_atom": 13, "cohesive_energy_eV_per_atom": 4.73, "band_gap_eV": 0.0, "states_at_fermi_level_per_eV_per_atom": 0.46, "unenhanced_sommerfeld_coefficient_mJ_per_K2_per_mol_of_atoms": 1.1, "density_g_per_cm3": 10.56, "volume_Å3_per_atom": 24.15, "magnetic_order": "none", "formation_energy_with_spin_orbit_eV_per_atom": -0.855, "band_gap_with_spin_orbit_eV": 0.0, "states_at_fermi_level_with_spin_orbit_per_eV_per_atom": 0.45, "dimensions_of_bonding": 3, "is_polar": false, "nearest_neighbours_Å": {"Pt–Sb": 2.71, "Pt–Sn": 2.72, "Ba–Pt": 3.55}, "neighbours": {"Ba": "8 Pt (4 at 3.55 and 4 at 3.63 Å), 4 Sb at 3.60 Å and 4 Sn at 3.62 Å [1 more Sb at 3.96 Å]", "Pt1": "4 Sb at 2.72 Å, 4 Pt at 3.35 Å and 4 Ba at 3.55 Å", "Pt2": "1 Sb at 2.71 Å, 4 Sn at 2.72 Å and 4 Ba at 3.63 Å", "Sn": "4 Pt at 2.72 Å, 4 Sn at 3.35 Å and 4 Ba at 3.62 Å", "Sb": "5 Pt (1 at 2.71 and 4 at 2.72 Å) and 4 Ba at 3.60 Å [1 more Ba at 3.96 Å]"}, "lowest_mixture_of_other_formulas": [{"formula": "BaPtSb", "space_group": "P-6m2", "share_of_atoms": 0.6, "formation_energy_eV_per_atom": -1.094, "structure_is_from": "the Materials Project"}, {"formula": "PtSn", "space_group": "P6_3/mmc", "share_of_atoms": 0.4, "formation_energy_eV_per_atom": -0.607, "structure_is_from": "the Materials Project"}], "energy_above_that_mixture_meV_per_atom": 13}, "structure": {"origin_choice": 2, "cell": {"a": 4.741, "c": 10.747}, "sites": [["Ba", "2c", 0.25, 0.25, 0.2453], ["Pt", "2a", 0.75, 0.25, 0], ["Pt", "2c", 0.25, 0.25, 0.6246], ["Sn", "2b", 0.75, 0.25, 0.5], ["Sb", "2c", 0.25, 0.25, 0.8766]], "relaxed_in": "r²SCAN", "before_relaxation": {"source": "a calculated one from the Open Quantum Materials Database", "space_group": "P4/nmm", "origin_choice": 2, "cell": {"a": 4.772, "c": 10.83}, "sites": [["Ba", "2c", 0.25, 0.25, 0.2445], ["Pt", "2a", 0.75, 0.25, 0], ["Pt", "2c", 0.25, 0.25, 0.6259], ["Sn", "2b", 0.75, 0.25, 0.5], ["Sb", "2c", 0.25, 0.25, 0.877]]}}, "notes_on_the_results": {"notes": ["Another structure of this formula, one from OQMD in space group P2_1/m, lies 10 meV per atom below the crystal. That structure has a formation energy of −0.896 eV per atom and 24.2 Å³ per atom, and is listed with 10 atoms in its primitive cell. On its own mesh of k-points, that structure's gap is zero in r²SCAN.", "No lower state came from starting with parallel or opposed spins."]}, "run_times": {"relaxation_and_ground_state": ["The learned potential PET-MAD, first guess at the structure, which DFT may not use (10 atoms): 12 s on 4 vCPUs (Intel Xeon).", "Our DFT code, r²SCAN single point, 8 runs: from 18 s (10 atoms, 128 k-points, light settings) to 72 s (20 atoms, 64 k-points, spin-polarised, light settings) on 4 vCPUs (Intel Xeon), summing to 5.0 min.", "Our DFT code, r²SCAN single point (20 atoms, 64 k-points, spin-polarised, light settings): 28 s on 16 vCPUs (Intel Xeon).", "Our DFT code, r²SCAN relaxation (10 atoms, 192 k-points, 5 steps): 12 s on 16 vCPUs (Intel Xeon).", "Our DFT code, r²SCAN single point with band energies (10 atoms, 196 k-points, bands at 111 k-points): 19 s on 16 vCPUs (Intel Xeon).", "Our DFT code, r²SCAN single point with density of states (10 atoms, 72 k-points, 576-point k-mesh for the density of states): 31 s on 4 vCPUs (Intel Xeon).", "Our DFT code, r²SCAN+SOC single point with density of states (10 atoms, 72 k-points, 576-point k-mesh for the density of states): 23 s on 16 vCPUs (Intel Xeon).", "Together these used 45 vCPU-minutes."]}}